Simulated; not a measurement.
{"series": "Ions by the loss of Cl from CHClX, in the gas", "what_changes": "the ligand X", "about": "These values are gathered from the members' own records, and the series may have further members that aren't given here. A pair of members is compared in the methods that have both. The methods disagree on it if two put it in opposite orders, each by more than any stated margin, and it's otherwise too close to tell if one is within that margin. Signs are counted likewise. A percentage is null where the mean size is within the margin. Agreement between methods doesn't show that they're right.", "quantities": [{"quantity": "the threshold at 0 K of dissociative attachment, with the electron on what is lost, in eV", "methods_and_checks": ["A threshold is the least energy that an electron has to bring for the parts at rest, with no barrier or resonance calculated, and a negative one means that the step gives out energy. Single points in PySCF, in a triple-zeta basis with diffuse functions (quadruple zeta for CCSD(T)), on ωB97X-D3(BJ) structures, with a shared spin–orbit shift and, unless the value is vertical, zero-point energy. A member may never have been made. Each ion has the lowest form that any start reached. Other isomers weren't searched for, and may lie lower. Thresholds of attachment aren't checked against measurements."], "members": [{"member": "e⁻ + CHFCl → CHF + Cl⁻ (X = F)", "ωB97M-V": -0.16, "PBE0-D3(BJ)": 0.28, "r²SCAN-D4": 0.2, "B2GP-PLYP-D3(BJ)": -0.02, "CCSD(T)": -0.17}, {"member": "e⁻ + CHClBr → CHBr + Cl⁻ (X = Br)", "note": "The methods disagree on the spin of CHBr: the triplet is lower in PBE0-D3(BJ), by up to 0.05 eV. The relaxed CHBr is taken as the singlet in every method. In the reference determinant of CCSD(T), CHBr is a mixture of spins (⟨S²⟩ is 0.43, against 0.00 for a pure singlet), which makes CCSD(T) less sure.", "ωB97M-V": 0.07, "PBE0-D3(BJ)": 0.42, "r²SCAN-D4": 0.23, "B2GP-PLYP-D3(BJ)": 0.17, "CCSD(T)": 0.06}, {"member": "e⁻ + CHClI → CHI + Cl⁻ (X = I)", "note": "The methods disagree on the spin of CHI: the triplet is lower in PBE0-D3(BJ) and r²SCAN-D4, by up to 0.25 eV. The relaxed CHI is taken as the singlet in every method. In the reference determinant of CCSD(T), CHI is a mixture of spins (⟨S²⟩ is 0.48, against 0.00 for a pure singlet), which makes CCSD(T) less sure.", "ωB97M-V": 0.15, "PBE0-D3(BJ)": 0.46, "r²SCAN-D4": 0.42, "B2GP-PLYP-D3(BJ)": 0.22, "CCSD(T)": 0.1}], "agreement": {"margin": 0.05, "all methods": {"on_each_member's_sign": {"agree": 2, "disagree": 1}, "on_each_pair's_order": {"agree": 1, "disagree": 0, "too_close_to_tell": 2}}, "PBE0-D3(BJ) against ωB97M-V": {"on_each_member's_sign": {"agree": 2, "disagree": 1}, "on_each_pair's_order": {"agree": 2, "disagree": 0, "too_close_to_tell": 1}, "mean_difference": 0.367, "mean_absolute_difference_as_percent_of_the_mean_size": 289.5, "mean_absolute_difference_in_changes_between_members_as_percent_of_their_mean_size": 41.9}, "r²SCAN-D4 against ωB97M-V": {"on_each_member's_sign": {"agree": 2, "disagree": 1}, "on_each_pair's_order": {"agree": 2, "disagree": 0, "too_close_to_tell": 1}, "mean_difference": 0.263, "mean_absolute_difference_as_percent_of_the_mean_size": 207.9, "mean_absolute_difference_in_changes_between_members_as_percent_of_their_mean_size": 64.5}, "B2GP-PLYP-D3(BJ) against ωB97M-V": {"on_each_member's_sign": {"agree": 2, "disagree": 0, "too_close_to_tell": 1}, "on_each_pair's_order": {"agree": 2, "disagree": 0, "too_close_to_tell": 1}, "mean_difference": 0.103, "mean_absolute_difference_as_percent_of_the_mean_size": 81.6, "mean_absolute_difference_in_changes_between_members_as_percent_of_their_mean_size": 22.6}, "CCSD(T) against ωB97M-V": {"on_each_member's_sign": {"agree": 3, "disagree": 0}, "on_each_pair's_order": {"agree": 2, "disagree": 0, "too_close_to_tell": 1}, "mean_difference": -0.0233, "mean_absolute_difference_as_percent_of_the_mean_size": 18.4, "mean_absolute_difference_in_changes_between_members_as_percent_of_their_mean_size": 12.9}}}, {"quantity": "the threshold at 0 K of dissociative ionisation, in eV", "methods_and_checks": ["A threshold is the least energy that an electron has to bring for the parts at rest, with no barrier or resonance calculated, and a negative one means that the step gives out energy. Single points in PySCF, in a triple-zeta basis with diffuse functions (quadruple zeta for CCSD(T)), on ωB97X-D3(BJ) structures, with a shared spin–orbit shift and, unless the value is vertical, zero-point energy. A member may never have been made. Each ion has the lowest form that any start reached. Other isomers weren't searched for, and may lie lower. The check that follows covers only the members that are marked as within it. On 16 measured thresholds of dissociative ionisation (of halomethanes, three hydrides and three carbonyls), ωB97M-V is off by a mean of 0.25 eV (2.1%), which passes the limit of 3% that was set beforehand, as do its trends."], "members": [{"member": "e⁻ + CHClBr → CHBr⁺ + Cl + 2 e⁻ (X = Br)", "ωB97M-V": 12.64, "PBE0-D3(BJ)": 12.77, "r²SCAN-D4": 12.73, "B2GP-PLYP-D3(BJ)": 12.52, "CCSD(T)": 12.53}, {"member": "e⁻ + CHClI → CHI⁺ + Cl + 2 e⁻ (X = I)", "ωB97M-V": 12.37, "PBE0-D3(BJ)": 12.45, "r²SCAN-D4": 12.39, "B2GP-PLYP-D3(BJ)": 12.19, "CCSD(T)": 12.14}], "agreement": {"margin": 0.05, "all methods": {"on_each_member's_sign": {"agree": 2, "disagree": 0}, "on_each_pair's_order": {"agree": 1, "disagree": 0}}, "PBE0-D3(BJ) against ωB97M-V": {"on_each_member's_sign": {"agree": 2, "disagree": 0}, "on_each_pair's_order": {"agree": 1, "disagree": 0}, "mean_difference": 0.105, "mean_absolute_difference_as_percent_of_the_mean_size": 0.8, "mean_absolute_difference_in_changes_between_members_as_percent_of_their_mean_size": 18.5}, "r²SCAN-D4 against ωB97M-V": {"on_each_member's_sign": {"agree": 2, "disagree": 0}, "on_each_pair's_order": {"agree": 1, "disagree": 0}, "mean_difference": 0.055, "mean_absolute_difference_as_percent_of_the_mean_size": 0.4, "mean_absolute_difference_in_changes_between_members_as_percent_of_their_mean_size": 25.9}, "B2GP-PLYP-D3(BJ) against ωB97M-V": {"on_each_member's_sign": {"agree": 2, "disagree": 0}, "on_each_pair's_order": {"agree": 1, "disagree": 0}, "mean_difference": -0.15, "mean_absolute_difference_as_percent_of_the_mean_size": 1.2, "mean_absolute_difference_in_changes_between_members_as_percent_of_their_mean_size": 22.2}, "CCSD(T) against ωB97M-V": {"on_each_member's_sign": {"agree": 2, "disagree": 0}, "on_each_pair's_order": {"agree": 1, "disagree": 0}, "mean_difference": -0.17, "mean_absolute_difference_as_percent_of_the_mean_size": 1.4, "mean_absolute_difference_in_changes_between_members_as_percent_of_their_mean_size": 44.4}}}, {"quantity": "the threshold at 0 K of dissociative attachment, with the electron on what remains, in eV", "methods_and_checks": ["A threshold is the least energy that an electron has to bring for the parts at rest, with no barrier or resonance calculated, and a negative one means that the step gives out energy. Single points in PySCF, in a triple-zeta basis with diffuse functions (quadruple zeta for CCSD(T)), on ωB97X-D3(BJ) structures, with a shared spin–orbit shift and, unless the value is vertical, zero-point energy. A member may never have been made. Each ion has the lowest form that any start reached. Other isomers weren't searched for, and may lie lower. Thresholds of attachment aren't checked against measurements."], "members": [{"member": "e⁻ + CHClBr → CHBr⁻ + Cl (X = Br)", "ωB97M-V": 2.23, "PBE0-D3(BJ)": 2.35, "r²SCAN-D4": 2.27, "B2GP-PLYP-D3(BJ)": 2.2, "CCSD(T)": 2.11}, {"member": "e⁻ + CHClI → CHI⁻ + Cl (X = I)", "ωB97M-V": 2.04, "PBE0-D3(BJ)": 2.14, "r²SCAN-D4": 2.05, "B2GP-PLYP-D3(BJ)": 2.01, "CCSD(T)": 1.92}], "agreement": {"margin": 0.05, "all methods": {"on_each_member's_sign": {"agree": 2, "disagree": 0}, "on_each_pair's_order": {"agree": 1, "disagree": 0}}, "PBE0-D3(BJ) against ωB97M-V": {"on_each_member's_sign": {"agree": 2, "disagree": 0}, "on_each_pair's_order": {"agree": 1, "disagree": 0}, "mean_difference": 0.11, "mean_absolute_difference_as_percent_of_the_mean_size": 5.2, "mean_absolute_difference_in_changes_between_members_as_percent_of_their_mean_size": 10.5}, "r²SCAN-D4 against ωB97M-V": {"on_each_member's_sign": {"agree": 2, "disagree": 0}, "on_each_pair's_order": {"agree": 1, "disagree": 0}, "mean_difference": 0.025, "mean_absolute_difference_as_percent_of_the_mean_size": 1.2, "mean_absolute_difference_in_changes_between_members_as_percent_of_their_mean_size": 15.8}, "B2GP-PLYP-D3(BJ) against ωB97M-V": {"on_each_member's_sign": {"agree": 2, "disagree": 0}, "on_each_pair's_order": {"agree": 1, "disagree": 0}, "mean_difference": -0.03, "mean_absolute_difference_as_percent_of_the_mean_size": 1.4, "mean_absolute_difference_in_changes_between_members_as_percent_of_their_mean_size": 0.0}, "CCSD(T) against ωB97M-V": {"on_each_member's_sign": {"agree": 2, "disagree": 0}, "on_each_pair's_order": {"agree": 1, "disagree": 0}, "mean_difference": -0.12, "mean_absolute_difference_as_percent_of_the_mean_size": 5.6, "mean_absolute_difference_in_changes_between_members_as_percent_of_their_mean_size": 0.0}}}]}